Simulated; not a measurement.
{"formula": "SbAsSe3", "space_group": "Pnma", "property": "Mössbauer parameters", "of": {"nucleus": "121Sb"}, "method": {"name": "r²SCAN+rVV10", "program": "dft", "known_error": "In our tests its isomer shifts missed 16 measured ones by 0.5 mm/s on average, and its quadrupole couplings missed 83 measured ones of various elements, three of them Sb's, by 10% in the median."}, "notes": ["The parameters are for atoms at rest. Velocities are for the γ ray of 37.13 keV. The coupling is eQVzz, for the ground level's tabulated quadrupole moment Q of −543 mb (Stone, IAEA, INDC(NDS)-0833, 2021).", "The isomer shift is against InSb, from the density at the nucleus by a straight line that is fitted to the measured shifts of 16 sites. In our tests that line put InSb itself at +0.47 mm/s, and not at zero. How well it ranks similar crystals hasn't been tested.", "Spin–orbit coupling is left out, which can move the gradients at and beside Sb. In our tests it moved some heavy elements' by next to nothing, and Bi's in Bi₂Se₃ by over half.", "The remaining notes are on the crystal's structure and ground state.", "Without spin–orbit coupling, a narrow gap in r²SCAN+rVV10 of a compound of Sb, Te, Hg or Tl can be too wide as well as too narrow."], "structure": {"cell": {"a": 9.62, "b": 3.872, "c": 13.866}, "sites": [["Sb", "4c", 0.0293, 0.25, 0.1361], ["As", "4c", 0.1468, 0.25, 0.555], ["Se", "4c", 0.1656, 0.25, 0.9725], ["Se", "4c", 0.2991, 0.25, 0.7099], ["Se", "4c", 0.5023, 0.25, 0.1199]], "relaxed_in": "r²SCAN+rVV10", "starting_structure": "a calculated one from the Alexandria database"}, "values": {"sites": {"Sb": {"isomer_shift_mm_per_s": -5.79, "quadrupole_coupling_mm_per_s": 7.81, "Vzz_1e21_V_per_m2": -17.8, "asymmetry": 0.19, "Vzz_axis": "at 28° to its shortest bond (to Se)"}}}, "ground_state": {"method": "r²SCAN+rVV10", "program": "dft", "energy_above_hull_meV_per_atom": 14, "magnetic_order": "none"}, "notes_on_the_results": {"notes": ["By Löwdin's projections, Sb's valence shell holds 1.89 s and 2.52 p electrons, of which the p orbital along the axis of Vzz holds 0.93 electrons, and the two across it 0.80 each on average. These counts move charge from anions to cations, so they compare only between sites with like neighbours, and to about 0.03 electron. In our tests an imbalance of under 0.2 electron followed the gradient poorly. In a few test crystals an s electron was worth about −19 mm/s of shift, and a p electron +1."]}, "run_times": {"this_property": ["r²SCAN+rVV10 single point with electric field gradients (20 atoms, 72 k-points): 16 s on 16 vCPUs (AMD EPYC).", "r²SCAN+rVV10 single point (20 atoms, 72 k-points): 24 s on 16 vCPUs (AMD EPYC).", "Together these used 11 vCPU-minutes."]}}